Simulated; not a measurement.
{"formula": "V3Rh3Pd2", "space_group": "Pmmm", "property": "magnetic ground state among collinear orders", "method": {"name": "r²SCAN", "program": "dft", "known_error": "On metals of V to Ni other than oxides and halides in our tests, it told rightly whether a magnet has a net moment or is an antiferromagnet in 82 of 96, made strong magnets' net moments 14% too large on average, and gave moments to 13 of 22 that have no magnetic order. Its competing phases and elements may have used any of our builds. Put on one zero, their energies agreed within 0.13 meV per atom in nine of ten, but about one magnetic run in fifty ended in another state."}, "notes": ["The moments are spins alone, and a site's is that within a sphere whose radius is about 0.4 of its atom's shortest bond.", "A label such as V1 counts that element's sites, in the structure's order.", "Plain r²SCAN's moments in the antiferromagnetic metals that we tested were about right where the measured ones are large, but 1 to 2 μB too high where those are about 2 μB or less. Plain r²SCAN also gives moments, small or large, to many metals that have no magnetic order.", "r²SCAN's large moments on V made several metals' volumes over 5% too large in our tests."], "caution": "Some of these results are doubtful; see the notes after them.", "structure": {"cell": {"a": 3.802, "b": 3.851, "c": 7.598}, "sites": [["V", "1a", 0, 0, 0], ["V", "2r", 0, 0.5, 0.2615], ["Rh", "1c", 0, 0, 0.5], ["Rh", "1f", 0.5, 0.5, 0], ["Rh", "1h", 0.5, 0.5, 0.5], ["Pd", "2s", 0.5, 0, 0.2485]], "relaxed_in": "r²SCAN", "starting_structure": "a calculated one from the Alexandria database"}, "values": {"magnetic_order": "antiferromagnetic", "kind_of_order_is_decided_in_this_method": true, "net_moment_μB_per_formula_unit": 0.0, "site_moments_μB": {"V1": [1.59, -1.59], "V2": [1.2, -1.2], "Rh1": [0.04, -0.04]}, "list_of_orders": [{"order": "the ground state's order (spins opposed in half of the V1–V2 pairs at 2.73 Å, all of the V2–V2 pairs at 3.67 Å, all of the V1–V1 pairs at 3.81 Å and all of the V2–V2 pairs at 3.90 Å)", "energy_meV_per_magnetic_atom": -15.9}, {"order": "spins opposed in half of the V1–V2 pairs at 2.73 Å, all of the V2–V2 pairs at 3.67 Å, all of the V1–V1 pairs at 3.81 Å and none of the V2–V2 pairs at 3.90 Å", "energy_meV_per_magnetic_atom": -6.7}, {"order": "spins opposed in all of the V1–V2 pairs at 2.73 Å, none of the V2–V2 pairs at 3.67 Å, all of the V1–V1 pairs at 3.81 Å and none of the V2–V2 pairs at 3.90 Å (0.6 to 1.4 μB on V)", "energy_meV_per_magnetic_atom": -1.0}, {"order": "spins opposed in all of the V1–V2 pairs at 2.73 Å, none of the V2–V2 pairs at 3.67 Å, none of the V1–V1 pairs at 3.81 Å and none of the V2–V2 pairs at 3.90 Å (0.7 to 1.4 μB on V)", "energy_meV_per_magnetic_atom": 0}]}, "ground_state": {"method": "r²SCAN", "program": "dft", "energy_above_hull_meV_per_atom": 75}, "notes_on_the_results": {"notes": ["By their coarse meshes of k-points, the list's energies can be several meV off.", "Spins are opposed in half of the V1–V2 pairs at 2.77 Å and in all of the V2–V2 pairs at 3.62 Å. The spins form alternating (112) layers, 2.2 Å apart.", "This is the lowest state found from 18 collinear starts. The list's distances and energies, per V, are from rougher runs with fewer k-points, on the structure relaxed from parallel spins. With the two compared states relaxed and with the full k-points, this state lies 22 meV per V below the state that parallel spins led to. Some spins of a parallel start turned over by themselves, so there is no relaxed parallel state to compare with. The list leaves out further states, from +1.6 up.", "In its magnetic order, a distortion strains the crystal by up to 0.2%, which is averaged out in the structure that is given."]}}